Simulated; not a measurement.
{"material": "PdIn on AlGaN₂(000-1)", "family": "contacts to nitride semiconductors", "design": {"semiconductor": "AlGaN2", "face": "(000-1)", "contact": "PdIn"}, "name": "PdIn on AlGaN₂(000-1)", "semiconductor": "AlGaN2", "semiconductor_face": "(000-1)", "contact": "PdIn", "contact_structure": "CsCl type", "contact_space_group": "Pm-3m", "spin": "none, so any magnetic order is left out", "terminating_element": null, "segregated_element": null, "method": "Periodic cells of alternating semiconductor and contact, each with two interfaces and its own orientation of the contact, which takes the strain. The learned potential PET-MAD chose each cell's endings and arrangement. Our DFT code then relaxed all but the semiconductor's middle in r²SCAN (PAW, 480 eV). A barrier joins r²SCAN's Fermi level to the bulk's HSE06 band edges through the electrostatic potential in that middle, with spin–orbit coupling in the valence edge. It is the named face's, and the interface energy is the mean of that face's and the opposite one's. The interface energy is against the bulk semiconductor and the strained contact, whose strain energy is the learned potential's, at the chemical potentials given, which are in the middle of any range that is left free, and against the pure element for any added atoms. That with no reservoir has each cell at the potentials that favour it least, of those that the two crystals allow with the difference between the two mixed elements held as given. A relaxation has settled once its forces are under 0.12 eV/Å and the next step promises under 0.03 eV, or once they are under 0.35 eV/Å and two steps have gained under 0.03 eV.", "check_against_measurements": {"summary": "This method failed its comparison with measurements on such contacts. Against published electron barriers of 13 contacts on GaN and AlN, it was 1.16 eV off (root mean square), though studies of n-type and p-type layers differ by more than that among themselves. Within one study, the difference between two contacts was 1.00 eV off, which is worse than the 0.42 eV of predicting none. AlGaN₂, BN, most compounds and interface energies are unchecked. That comparison came before the search was made to favour stoichiometric faces, and a rerun of most of its cases was still worse than predicting none. The calculated gaps of GaN and AlN are 3.15 and 5.61 eV, against a measured 3.43 (Liu et al., MRS Proceedings) and 6.02 (Physical Review B 82, 075208, 2010). So these values are this method's, and aren't known to be a real contact's.", "properties": {}}, "notes": ["across this face the ordered alloy is a stack of pure planes, and each face is tried with only three of its four endings, so which parent compound's layer the contact meets, and a surplus of up to a plane, needn't be a preference", "on this polar face the barrier is rough, as the potential's slope in the semiconductor's middle is followed in a straight line to the face", "every interface is clean and at 0 K; the search lets the outer 3 to 4 Å of each crystal mix, which for a reactive metal can take up most or all of the contact, as that may be only 11 Å thick", "the search is short and can miss the lowest arrangement, and the barriers have no image lowering or band bending", "the k-mesh is shifted to leave out the zone's centre, so states at a band's very edge aren't sampled; a negative barrier means that the Fermi level lies in the band, and its size is rough", "VASP supplied the band edges' small steps from the k-mesh to the true extrema, and the spin–orbit shift", "the two mixed elements' chemical potentials differ as the energies of formation of AlN and GaN do, or as nearly as the contact allows", "in choosing the cells, any more or less N than a stoichiometric face has was priced at whichever end of the semiconductor's range of chemical potentials favours it least", "AlGaN₂ is an ordered crystal, which stands for the alloy with equal parts", "the search could add or remove outer atoms, so the element that meets the contact needn't be the one that usually ends this face"], "electron_barrier_eV": 3.0, "hole_barrier_eV": 1.19, "hse06_band_gap_eV": 4.18, "interface_energy_J_per_m2": 1.93, "interface_energy_with_no_reservoir_J_per_m2": 1.98, "values_are": "means over the cells", "cells_without_a_result": 0, "barrier_standard_error_eV": 0.16, "barrier_standard_error_is": "from the 0.27 eV by which such a contact's cells usually scatter", "chemical_potentials_against_the_elements_eV": {"Al": -2.6, "Ga": -0.65, "N": -0.65, "Pd": -0.57, "In": -0.57}, "cells": [{"contact_face": "(110)", "contact_strains_percent": [5.3, -5.7], "area_angstrom2": 60.0, "formula": "Al35Ga28In24N63Pd23", "electron_barrier_eV": 2.84, "hole_barrier_eV": 1.34, "interface_energy_J_per_m2": 1.9, "rough_electron_barrier_at_the_opposite_face_eV": 1.48, "k_mesh": [6, 2, 1], "largest_force_eV_per_angstrom": 0.078, "relaxation_settled": true, "thickest_mixed_layer_angstrom": 0.0, "contact_atoms": 47, "contact_atoms_over_3.6_angstrom_from_the_semiconductors": 32, "structure_from_the_learned_potential": {"lattice_angstrom": [[4.718, 2.724, 0.0], [-7.864, 8.172, 0.0], [3.569, -4.051, 37.25]], "species": ["In", "In", "In", "Pd", "In", "Pd", "Pd", "Pd", "Pd", "In", "In", "In", "In", "Pd", "Pd", "Pd", "Al", "Al", "Al", "Al", "Al", "Al", "Al", "N", "N", "N", "N", "N", "N", "N", "Ga", "Ga", "Ga", "Ga", "Ga", "Ga", "Ga", "N", "N", "N", "N", "N", "N", "N", "Al", "Al", "Al", "Al", "Al", "Al", "Al", "N", "N", "N", "N", "N", "N", "N", "Ga", "Ga", "Ga", "Ga", "Ga", "Ga", "Ga", "N", "N", "N", "N", "N", "N", "N", "Al", "Al", "Al", "Al", "Al", "Al", "Al", "N", "N", "N", "N", "N", "N", "N", "Ga", "Ga", "Ga", "Ga", "Ga", "Ga", "Ga", "N", "N", "N", "N", "N", "N", "N", "Al", "Al", "Al", "Al", "Al", "Al", "Al", "N", "N", "N", "N", "N", "N", "N", "Ga", "Ga", "Ga", "Ga", "Ga", "Ga", "Ga", "N", "N", "N", "N", "N", "N", "N", "Al", "Al", "Al", "Al", "Al", "Al", "Al", "N", "N", "N", "N", "N", "N", "N", "In", "In", "In", "In", "Pd", "Pd", "Pd", "Pd", "Pd", "Pd", "Pd", "In", "In", "In", "In", "Pd", "Pd", "Pd", "Pd", "In", "In", "In", "In", "Pd", "Pd", "Pd", "Pd", "In", "In", "In", "In"], "cartesian_positions_angstrom": [[-4.614, 8.559, -15.4], [1.646, 5.84, -15.406], [-1.496, 7.151, -15.326], [-0.658, 4.388, -15.496], [0.185, 1.701, -15.369], [2.49, 3.165, -15.519], [-2.25, 9.89, -15.518], [-3.897, 5.839, -15.338], [-1.401, 2.394, -13.151], [-4.02, 10.459, -13.156], [-2.198, 5.023, -13.133], [0.872, 3.93, -13.109], [-5.528, 6.688, -13.119], [-0.011, 6.684, -12.831], [-2.951, 7.684, -12.825], [1.312, 1.167, -12.642], [-1.564, 2.719, -10.56], [-1.613, 8.112, -10.528], [-4.689, 8.175, -10.534], [-0.008, 5.496, -10.487], [1.59, 2.682, -10.448], [0.058, 0.037, -10.432], [-3.191, 5.447, -10.455], [0.011, 3.647, -9.964], [-4.761, 6.348, -9.936], [3.158, 3.631, -9.939], [-3.139, 9.099, -9.928], [-3.129, 3.626, -9.916], [-1.606, 6.331, -9.879], [-6.238, 9.066, -9.839], [-0.002, 3.637, -7.945], [-3.144, 9.078, -7.925], [3.15, 3.638, -7.929], [-4.732, 6.353, -7.93], [-3.138, 3.626, -7.925], [-1.581, 6.351, -7.903], [-6.272, 9.074, -7.867], [-3.158, 5.442, -7.287], [1.573, 2.736, -7.292], [4.715, 2.723, -7.284], [-1.564, 2.725, -7.293], [0.002, 5.444, -7.292], [-1.578, 8.171, -7.282], [-4.702, 8.16, -7.271], [-4.71, 8.167, -5.365], [-3.148, 5.445, -5.376], [-1.572, 8.171, -5.372], [-1.569, 2.725, -5.378], [0.002, 5.446, -5.378], [-0.001, -0.001, -5.371], [1.573, 2.731, -5.376], [-6.289, 9.081, -4.826], [-4.719, 6.352, -4.815], [-3.143, 9.08, -4.815], [-3.144, 3.629, -4.822], [-1.573, 6.352, -4.824], [3.146, 3.633, -4.821], [-0.0, 3.631, -4.82], [-6.291, 9.08, -2.846], [-4.718, 6.356, -2.846], [-3.145, 9.08, -2.846], [-3.145, 3.632, -2.846], [-1.573, 6.356, -2.846], [3.145, 3.632, -2.846], [0.0, 3.632, -2.846], [-4.718, 8.172, -2.178], [-3.145, 5.448, -2.178], [-1.573, 8.172, -2.178], [-1.573, 2.724, -2.178], [0.0, 5.448, -2.178], [0.0, 0.0, -2.178], [1.573, 2.724, -2.178], [-4.718, 8.172, -0.286], [-3.145, 5.448, -0.286], [-1.573, 8.172, -0.286], [-1.573, 2.724, -0.286], [0.0, 5.448, -0.286], [0.0, 0.0, -0.286], [1.573, 2.724, -0.286], [-6.291, 9.08, 0.286], [-4.718, 6.356, 0.286], [-3.145, 9.08, 0.286], [-3.145, 3.632, 0.286], [-1.573, 6.356, 0.286], [3.145, 3.632, 0.286], [0.0, 3.632, 0.286], [-6.291, 9.08, 2.252], [-4.718, 6.356, 2.252], [-3.145, 9.08, 2.252], [-3.145, 3.632, 2.252], [-1.573, 6.356, 2.252], [3.145, 3.632, 2.252], [0.0, 3.632, 2.252], [-4.718, 8.172, 2.919], [-3.145, 5.448, 2.919], [-1.573, 8.172, 2.919], [-1.573, 2.724, 2.919], [0.0, 5.448, 2.919], [0.0, 0.0, 2.919], [1.573, 2.724, 2.919], [-4.715, 8.172, 4.816], [-3.144, 5.448, 4.813], [-1.57, 8.175, 4.816], [-1.572, 2.723, 4.814], [0.001, 5.447, 4.814], [0.001, 0.0, 4.816], [1.571, 2.723, 4.815], [-6.29, 9.079, 5.388], [-4.714, 6.357, 5.389], [-3.145, 9.082, 5.39], [-3.144, 3.63, 5.383], [-1.572, 6.357, 5.38], [3.143, 3.63, 5.388], [-0.002, 3.63, 5.39], [3.136, 3.63, 7.35], [-1.57, 6.359, 7.34], [-3.143, 3.632, 7.344], [-0.009, 3.632, 7.356], [-4.706, 6.358, 7.356], [-6.287, 9.077, 7.353], [-3.145, 9.085, 7.357], [-3.132, 5.443, 8.006], [0.0, 5.454, 8.002], [-1.568, 8.175, 8.0], [-1.579, 2.716, 8.017], [-0.006, 0.012, 8.015], [1.562, 2.721, 8.018], [-4.714, 8.173, 8.023], [-3.1, 5.431, 9.909], [1.536, 2.695, 9.909], [0.011, 5.49, 9.897], [0.013, 0.031, 9.906], [-1.554, 8.155, 9.89], [-1.605, 2.722, 9.914], [-4.717, 8.172, 9.929], [-3.122, 9.103, 10.427], [-4.692, 6.338, 10.434], [-1.566, 6.372, 10.478], [-0.032, 3.646, 10.45], [-3.142, 3.625, 10.485], [-6.282, 9.072, 10.49], [3.115, 3.618, 10.476], [-0.53, 4.184, 12.486], [-2.908, 9.345, 12.534], [-4.465, 5.918, 12.544], [2.684, 3.464, 12.574], [-5.717, 8.757, 12.625], [-1.76, 6.6, 12.71], [-3.17, 3.463, 12.751], [-6.044, 6.519, 14.745], [0.956, 3.864, 14.717], [3.625, 2.23, 14.76], [-2.605, 5.19, 15.089], [-0.202, 6.49, 14.918], [-1.536, 2.633, 14.942], [-3.607, 7.718, 14.895], [1.136, 1.094, 14.977], [-1.934, 7.225, 17.151], [1.494, 5.844, 17.154], [-5.069, 8.536, 17.22], [-0.234, 1.819, 17.354], [-4.271, 5.803, 17.232], [-0.918, 4.564, 17.275], [-2.726, 9.923, 17.194], [2.162, 3.123, 17.19], [-2.584, 5.185, 19.54], [0.573, 3.805, 19.56], [-5.836, 6.54, 19.443], [3.643, 2.436, 19.579], [-0.235, 6.562, 19.488], [-1.807, 2.451, 19.549], [-3.447, 7.866, 19.488], [1.287, 1.084, 19.563]]}, "structure_relaxed_in_r2scan": {"lattice_angstrom": [[4.718, 2.724, 0.0], [-7.864, 8.172, 0.0], [3.559, -4.056, 37.309]], "species": ["In", "In", "In", "Pd", "In", "Pd", "Pd", "Pd", "Pd", "In", "In", "In", "In", "Pd", "Pd", "Pd", "Al", "Al", "Al", "Al", "Al", "Al", "Al", "N", "N", "N", "N", "N", "N", "N", "Ga", "Ga", "Ga", "Ga", "Ga", "Ga", "Ga", "N", "N", "N", "N", "N", "N", "N", "Al", "Al", "Al", "Al", "Al", "Al", "Al", "N", "N", "N", "N", "N", "N", "N", "Ga", "Ga", "Ga", "Ga", "Ga", "Ga", "Ga", "N", "N", "N", "N", "N", "N", "N", "Al", "Al", "Al", "Al", "Al", "Al", "Al", "N", "N", "N", "N", "N", "N", "N", "Ga", "Ga", "Ga", "Ga", "Ga", "Ga", "Ga", "N", "N", "N", "N", "N", "N", "N", "Al", "Al", "Al", "Al", "Al", "Al", "Al", "N", "N", "N", "N", "N", "N", "N", "Ga", "Ga", "Ga", "Ga", "Ga", "Ga", "Ga", "N", "N", "N", "N", "N", "N", "N", "Al", "Al", "Al", "Al", "Al", "Al", "Al", "N", "N", "N", "N", "N", "N", "N", "In", "In", "In", "In", "Pd", "Pd", "Pd", "Pd", "Pd", "Pd", "Pd", "In", "In", "In", "In", "Pd", "Pd", "Pd", "Pd", "In", "In", "In", "In", "Pd", "Pd", "Pd", "Pd", "In", "In", "In", "In"], "cartesian_positions_angstrom": [[-4.638, 8.541, -15.449], [1.666, 5.845, -15.446], [-1.517, 7.17, -15.405], [-0.676, 4.447, -15.503], [0.162, 1.716, -15.388], [2.473, 3.167, -15.481], [-2.277, 9.875, -15.474], [-3.877, 5.806, -15.379], [-1.439, 2.423, -13.127], [-3.973, 10.475, -13.172], [-2.189, 5.082, -13.141], [0.866, 3.887, -13.125], [-5.49, 6.632, -13.152], [0.053, 6.621, -12.846], [-2.981, 7.734, -12.83], [1.404, 1.144, -12.672], [-1.566, 2.725, -10.564], [-1.62, 8.123, -10.545], [-4.699, 8.179, -10.532], [-0.002, 5.495, -10.507], [1.589, 2.692, -10.476], [0.041, 0.034, -10.46], [-3.181, 5.444, -10.472], [0.011, 3.646, -9.948], [-4.758, 6.349, -9.934], [3.155, 3.638, -9.923], [-3.146, 9.1, -9.909], [-3.129, 3.628, -9.9], [-1.6, 6.338, -9.879], [-6.255, 9.072, -9.841], [-0.001, 3.639, -7.961], [-3.146, 9.081, -7.938], [3.148, 3.64, -7.945], [-4.733, 6.354, -7.949], [-3.14, 3.629, -7.936], [-1.58, 6.353, -7.922], [-6.279, 9.078, -7.889], [-3.16, 5.446, -7.281], [1.572, 2.737, -7.282], [4.713, 2.725, -7.274], [-1.564, 2.728, -7.283], [0.001, 5.446, -7.281], [-1.578, 8.173, -7.275], [-4.707, 8.162, -7.267], [-4.714, 8.168, -5.373], [-3.15, 5.447, -5.382], [-1.574, 8.172, -5.379], [-1.57, 2.726, -5.383], [0.0, 5.447, -5.383], [-0.004, 0.0, -5.376], [1.572, 2.731, -5.381], [-6.29, 9.082, -4.816], [-4.72, 6.354, -4.808], [-3.145, 9.081, -4.808], [-3.145, 3.631, -4.814], [-1.575, 6.354, -4.815], [3.145, 3.635, -4.811], [-0.0, 3.633, -4.811], [-6.291, 9.08, -2.846], [-4.718, 6.356, -2.846], [-3.145, 9.08, -2.846], [-3.145, 3.632, -2.846], [-1.573, 6.356, -2.846], [3.145, 3.632, -2.846], [0.0, 3.632, -2.846], [-4.718, 8.172, -2.178], [-3.145, 5.448, -2.178], [-1.573, 8.172, -2.178], [-1.573, 2.724, -2.178], [0.0, 5.448, -2.178], [0.0, 0.0, -2.178], [1.573, 2.724, -2.178], [-4.718, 8.172, -0.286], [-3.145, 5.448, -0.286], [-1.573, 8.172, -0.286], [-1.573, 2.724, -0.286], [0.0, 5.448, -0.286], [0.0, 0.0, -0.286], [1.573, 2.724, -0.286], [-6.291, 9.08, 0.286], [-4.718, 6.356, 0.286], [-3.145, 9.08, 0.286], [-3.145, 3.632, 0.286], [-1.573, 6.356, 0.286], [3.145, 3.632, 0.286], [0.0, 3.632, 0.286], [-6.291, 9.08, 2.252], [-4.718, 6.356, 2.252], [-3.145, 9.08, 2.252], [-3.145, 3.632, 2.252], [-1.573, 6.356, 2.252], [3.145, 3.632, 2.252], [0.0, 3.632, 2.252], [-4.718, 8.172, 2.919], [-3.145, 5.448, 2.919], [-1.573, 8.172, 2.919], [-1.573, 2.724, 2.919], [0.0, 5.448, 2.919], [0.0, 0.0, 2.919], [1.573, 2.724, 2.919], [-4.715, 8.173, 4.82], [-3.143, 5.449, 4.818], [-1.57, 8.175, 4.82], [-1.571, 2.723, 4.817], [0.002, 5.448, 4.818], [0.001, 0.0, 4.821], [1.573, 2.723, 4.819], [-6.288, 9.08, 5.385], [-4.714, 6.359, 5.381], [-3.144, 9.082, 5.385], [-3.142, 3.631, 5.374], [-1.57, 6.358, 5.373], [3.144, 3.631, 5.381], [0.001, 3.631, 5.382], [3.14, 3.63, 7.35], [-1.566, 6.361, 7.34], [-3.138, 3.63, 7.342], [-0.004, 3.632, 7.354], [-4.704, 6.359, 7.355], [-6.282, 9.078, 7.357], [-3.141, 9.085, 7.358], [-3.13, 5.443, 7.987], [0.005, 5.453, 7.988], [-1.564, 8.177, 7.991], [-1.573, 2.716, 8.004], [-0.002, 0.012, 8.003], [1.566, 2.723, 8.01], [-4.708, 8.173, 8.017], [-3.097, 5.43, 9.894], [1.542, 2.696, 9.911], [0.012, 5.49, 9.89], [0.018, 0.029, 9.902], [-1.547, 8.156, 9.893], [-1.602, 2.722, 9.911], [-4.708, 8.171, 9.934], [-3.112, 9.107, 10.421], [-4.679, 6.333, 10.424], [-1.565, 6.368, 10.448], [-0.03, 3.65, 10.442], [-3.14, 3.627, 10.46], [-6.275, 9.071, 10.472], [3.122, 3.618, 10.465], [-0.557, 4.19, 12.486], [-2.905, 9.388, 12.536], [-4.438, 5.908, 12.541], [2.693, 3.472, 12.575], [-5.74, 8.81, 12.635], [-1.745, 6.657, 12.696], [-3.18, 3.408, 12.737], [-6.03, 6.445, 14.737], [0.954, 3.814, 14.707], [3.67, 2.281, 14.804], [-2.7, 5.195, 15.053], [-0.235, 6.426, 14.906], [-1.553, 2.643, 14.913], [-3.646, 7.741, 14.862], [1.202, 1.072, 15.03], [-1.93, 7.245, 17.058], [1.398, 5.801, 17.108], [-4.963, 8.524, 17.22], [-0.296, 1.848, 17.246], [-4.258, 5.792, 17.267], [-1.03, 4.565, 17.304], [-2.661, 9.944, 17.232], [2.148, 3.105, 17.219], [-2.664, 5.203, 19.595], [0.539, 3.803, 19.52], [-5.75, 6.531, 19.511], [3.636, 2.454, 19.619], [-0.274, 6.53, 19.534], [-1.849, 2.462, 19.558], [-3.392, 7.903, 19.526], [1.283, 1.081, 19.522]]}}, {"contact_face": "(111)", "contact_strains_percent": [4.0, 4.0], "area_angstrom2": 60.0, "formula": "Al35Ga28In20N63Pd21", "electron_barrier_eV": 3.17, "hole_barrier_eV": 1.01, "interface_energy_J_per_m2": 1.94, "rough_electron_barrier_at_the_opposite_face_eV": 1.42, "k_mesh": [4, 4, 1], "largest_force_eV_per_angstrom": 0.08, "relaxation_settled": true, "thickest_mixed_layer_angstrom": 0.0, "contact_atoms": 41, "contact_atoms_over_3.6_angstrom_from_the_semiconductors": 26, "structure_from_the_learned_potential": {"lattice_angstrom": [[6.291, 5.448, 0.0], [-7.864, 2.724, 0.0], [-1.636, 2.857, 36.229]], "species": ["In", "In", "In", "Pd", "In", "In", "In", "Pd", "Pd", "Pd", "Pd", "Pd", "Al", "Al", "Al", "Al", "Al", "Al", "Al", "N", "N", "N", "N", "N", "N", "N", "Ga", "Ga", "Ga", "Ga", "Ga", "Ga", "Ga", "N", "N", "N", "N", "N", "N", "N", "Al", "Al", "Al", "Al", "Al", "Al", "Al", "N", "N", "N", "N", "N", "N", "N", "Ga", "Ga", "Ga", "Ga", "Ga", "Ga", "Ga", "N", "N", "N", "N", "N", "N", "N", "Al", "Al", "Al", "Al", "Al", "Al", "Al", "N", "N", "N", "N", "N", "N", "N", "Ga", "Ga", "Ga", "Ga", "Ga", "Ga", "Ga", "N", "N", "N", "N", "N", "N", "N", "Al", "Al", "Al", "Al", "Al", "Al", "Al", "N", "N", "N", "N", "N", "N", "N", "Ga", "Ga", "Ga", "Ga", "Ga", "Ga", "Ga", "N", "N", "N", "N", "N", "N", "N", "Al", "Al", "Al", "Al", "Al", "Al", "Al", "N", "N", "N", "N", "N", "N", "N", "In", "In", "Pd", "In", "In", "Pd", "Pd", "In", "Pd", "Pd", "Pd", "In", "In", "In", "Pd", "Pd", "Pd", "In", "In", "In", "Pd", "Pd", "Pd", "In", "In", "In", "Pd", "Pd", "Pd"], "cartesian_positions_angstrom": [[0.509, 0.785, -15.248], [2.103, 5.3, -15.3], [-2.545, 4.398, -15.2], [-4.696, 2.677, -14.083], [-0.631, 6.24, -13.302], [-1.945, 1.668, -13.257], [2.663, 2.85, -13.23], [4.763, 4.497, -12.657], [-2.804, 4.212, -12.584], [1.99, 5.682, -12.675], [0.882, 0.844, -12.63], [0.009, 3.598, -12.536], [-4.718, 2.725, -10.599], [-3.143, 5.516, -10.489], [6.236, 5.41, -10.498], [3.204, 5.411, -10.504], [1.505, 2.728, -10.477], [0.031, 5.378, -10.488], [-1.527, 2.776, -10.478], [-6.292, 3.609, -9.984], [1.592, 6.362, -9.998], [-3.16, 3.642, -9.988], [3.112, 3.609, -9.899], [-1.531, 6.334, -9.903], [-1.574, 0.944, -9.906], [0.002, 3.63, -9.774], [3.137, 3.623, -7.915], [-1.559, 6.351, -7.916], [-1.575, 0.917, -7.918], [1.581, 6.358, -7.95], [-3.151, 3.635, -7.941], [-6.291, 3.622, -7.942], [0.002, 3.631, -7.836], [-4.717, 2.722, -7.312], [-3.142, 5.446, -7.297], [-0.0, 0.001, -7.297], [3.143, 5.446, -7.298], [1.58, 2.701, -7.27], [-1.593, 2.726, -7.272], [0.017, 5.464, -7.271], [-4.717, 2.722, -5.383], [-3.144, 5.447, -5.379], [-1.581, 2.723, -5.364], [0.007, 5.456, -5.364], [0.002, -0.0, -5.379], [1.579, 2.714, -5.364], [3.146, 5.448, -5.38], [-6.289, 3.624, -4.82], [3.148, 3.632, -4.822], [-3.151, 3.633, -4.82], [-1.574, 6.356, -4.822], [-1.572, 0.905, -4.822], [0.0, 3.631, -4.824], [1.578, 6.359, -4.819], [-6.291, 3.632, -2.846], [3.145, 3.632, -2.846], [-3.145, 3.632, -2.846], [-1.573, 6.356, -2.846], [-1.573, 0.908, -2.846], [0.0, 3.632, -2.846], [1.573, 6.356, -2.846], [-4.718, 2.724, -2.178], [-3.145, 5.448, -2.178], [-1.573, 2.724, -2.178], [0.0, 5.448, -2.178], [0.0, 0.0, -2.178], [1.573, 2.724, -2.178], [3.145, 5.448, -2.178], [-4.718, 2.724, -0.286], [-3.145, 5.448, -0.286], [-1.573, 2.724, -0.286], [0.0, 5.448, -0.286], [0.0, 0.0, -0.286], [1.573, 2.724, -0.286], [3.145, 5.448, -0.286], [-6.291, 3.632, 0.286], [3.145, 3.632, 0.286], [-3.145, 3.632, 0.286], [-1.573, 6.356, 0.286], [-1.573, 0.908, 0.286], [0.0, 3.632, 0.286], [1.573, 6.356, 0.286], [-6.291, 3.632, 2.252], [3.145, 3.632, 2.252], [-3.145, 3.632, 2.252], [-1.573, 6.356, 2.252], [-1.573, 0.908, 2.252], [0.0, 3.632, 2.252], [1.573, 6.356, 2.252], [-4.718, 2.724, 2.919], [-3.145, 5.448, 2.919], [-1.573, 2.724, 2.919], [0.0, 5.448, 2.919], [0.0, 0.0, 2.919], [1.573, 2.724, 2.919], [3.145, 5.448, 2.919], [-4.719, 2.726, 4.818], [-3.147, 5.448, 4.816], [-1.57, 2.725, 4.818], [0.002, 5.446, 4.817], [0.003, 0.001, 4.818], [1.575, 2.723, 4.814], [3.146, 5.447, 4.819], [-6.29, 3.636, 5.393], [3.143, 3.629, 5.391], [-3.146, 3.632, 5.382], [-1.573, 6.354, 5.38], [-1.572, 0.908, 5.382], [0.005, 3.628, 5.39], [1.573, 6.356, 5.383], [-1.575, 6.354, 7.342], [-1.57, 0.911, 7.348], [-3.148, 3.64, 7.347], [1.572, 6.354, 7.349], [0.015, 3.623, 7.362], [3.131, 3.623, 7.364], [-6.285, 3.648, 7.366], [-7.858, 2.723, 7.989], [-0.005, 5.444, 7.998], [-4.716, 2.721, 7.999], [-3.149, 5.455, 8.01], [3.149, 5.444, 7.994], [-1.577, 2.733, 7.993], [1.572, 2.726, 8.082], [-0.024, 5.422, 9.89], [-7.826, 2.718, 9.878], [3.172, 5.424, 9.884], [-4.727, 2.72, 9.897], [-3.162, 5.474, 9.912], [-1.581, 2.764, 9.884], [1.579, 2.726, 10.048], [1.578, 6.326, 10.398], [-1.549, 0.926, 10.38], [-3.17, 3.647, 10.445], [-1.571, 6.362, 10.461], [-6.276, 3.597, 10.486], [-0.033, 3.635, 10.504], [3.165, 3.658, 10.529], [1.572, 5.982, 12.489], [-1.256, 1.162, 12.459], [-6.183, 3.17, 12.632], [-3.48, 3.89, 12.602], [-1.594, 6.367, 12.712], [-0.491, 3.852, 12.658], [3.505, 3.901, 12.761], [1.47, 2.609, 14.052], [-3.112, 1.73, 14.241], [6.01, 5.61, 14.666], [0.808, 5.164, 14.878], [-5.534, 2.507, 15.344], [-1.428, 3.689, 15.346], [3.618, 4.606, 15.445], [-3.152, 2.038, 16.966], [1.609, 2.978, 16.724], [-1.518, 6.349, 16.669], [-0.539, 1.042, 17.271], [-3.715, 4.702, 17.367], [1.093, 5.616, 17.533], [-5.85, 2.996, 18.086], [-0.996, 3.801, 18.184], [3.742, 4.679, 18.258], [-3.193, 1.819, 19.61], [1.53, 2.757, 19.387], [-1.59, 6.386, 19.387], [-0.551, 0.898, 20.114], [-3.726, 4.551, 20.198], [0.999, 5.368, 20.288]]}, "structure_relaxed_in_r2scan": {"lattice_angstrom": [[6.291, 5.448, 0.0], [-7.864, 2.724, 0.0], [-1.719, 2.751, 36.196]], "species": ["In", "In", "In", "Pd", "In", "In", "In", "Pd", "Pd", "Pd", "Pd", "Pd", "Al", "Al", "Al", "Al", "Al", "Al", "Al", "N", "N", "N", "N", "N", "N", "N", "Ga", "Ga", "Ga", "Ga", "Ga", "Ga", "Ga", "N", "N", "N", "N", "N", "N", "N", "Al", "Al", "Al", "Al", "Al", "Al", "Al", "N", "N", "N", "N", "N", "N", "N", "Ga", "Ga", "Ga", "Ga", "Ga", "Ga", "Ga", "N", "N", "N", "N", "N", "N", "N", "Al", "Al", "Al", "Al", "Al", "Al", "Al", "N", "N", "N", "N", "N", "N", "N", "Ga", "Ga", "Ga", "Ga", "Ga", "Ga", "Ga", "N", "N", "N", "N", "N", "N", "N", "Al", "Al", "Al", "Al", "Al", "Al", "Al", "N", "N", "N", "N", "N", "N", "N", "Ga", "Ga", "Ga", "Ga", "Ga", "Ga", "Ga", "N", "N", "N", "N", "N", "N", "N", "Al", "Al", "Al", "Al", "Al", "Al", "Al", "N", "N", "N", "N", "N", "N", "N", "In", "In", "Pd", "In", "In", "Pd", "Pd", "In", "Pd", "Pd", "Pd", "In", "In", "In", "Pd", "Pd", "Pd", "In", "In", "In", "Pd", "Pd", "Pd", "In", "In", "In", "Pd", "Pd", "Pd"], "cartesian_positions_angstrom": [[0.545, 0.825, -15.295], [2.182, 5.342, -15.356], [-2.432, 4.384, -15.114], [-4.823, 2.59, -14.227], [-0.617, 6.328, -13.28], [-1.914, 1.638, -13.27], [2.589, 2.921, -13.224], [4.751, 4.446, -12.658], [-3.034, 4.086, -12.584], [2.012, 5.718, -12.699], [0.809, 0.911, -12.664], [-0.088, 3.694, -12.593], [-4.706, 2.724, -10.568], [-3.149, 5.504, -10.519], [6.238, 5.41, -10.526], [3.199, 5.403, -10.527], [1.51, 2.718, -10.483], [0.032, 5.386, -10.496], [-1.539, 2.763, -10.492], [-6.292, 3.603, -9.954], [1.594, 6.358, -9.96], [-3.15, 3.64, -9.936], [3.113, 3.605, -9.89], [-1.539, 6.331, -9.906], [-1.576, 0.932, -9.901], [0.001, 3.623, -9.791], [3.137, 3.622, -7.931], [-1.56, 6.349, -7.939], [-1.575, 0.915, -7.938], [1.583, 6.355, -7.961], [-3.148, 3.636, -7.943], [-6.293, 3.62, -7.955], [0.0, 3.629, -7.862], [-4.718, 2.72, -7.296], [-3.141, 5.448, -7.285], [-0.001, -0.002, -7.29], [3.145, 5.444, -7.287], [1.578, 2.701, -7.263], [-1.59, 2.724, -7.262], [0.016, 5.46, -7.267], [-4.718, 2.722, -5.387], [-3.143, 5.448, -5.382], [-1.58, 2.722, -5.369], [0.006, 5.454, -5.372], [0.0, -0.001, -5.385], [1.577, 2.714, -5.37], [3.145, 5.447, -5.384], [-6.29, 3.624, -4.813], [3.147, 3.631, -4.815], [-3.15, 3.633, -4.813], [-1.572, 6.356, -4.815], [-1.572, 0.905, -4.814], [0.001, 3.631, -4.816], [1.578, 6.358, -4.813], [-6.291, 3.632, -2.846], [3.145, 3.632, -2.846], [-3.145, 3.632, -2.846], [-1.573, 6.356, -2.846], [-1.573, 0.908, -2.846], [0.0, 3.632, -2.846], [1.573, 6.356, -2.846], [-4.718, 2.724, -2.178], [-3.145, 5.448, -2.178], [-1.573, 2.724, -2.178], [0.0, 5.448, -2.178], [0.0, 0.0, -2.178], [1.573, 2.724, -2.178], [3.145, 5.448, -2.178], [-4.718, 2.724, -0.286], [-3.145, 5.448, -0.286], [-1.573, 2.724, -0.286], [0.0, 5.448, -0.286], [0.0, 0.0, -0.286], [1.573, 2.724, -0.286], [3.145, 5.448, -0.286], [-6.291, 3.632, 0.286], [3.145, 3.632, 0.286], [-3.145, 3.632, 0.286], [-1.573, 6.356, 0.286], [-1.573, 0.908, 0.286], [0.0, 3.632, 0.286], [1.573, 6.356, 0.286], [-6.291, 3.632, 2.252], [3.145, 3.632, 2.252], [-3.145, 3.632, 2.252], [-1.573, 6.356, 2.252], [-1.573, 0.908, 2.252], [0.0, 3.632, 2.252], [1.573, 6.356, 2.252], [-4.718, 2.724, 2.919], [-3.145, 5.448, 2.919], [-1.573, 2.724, 2.919], [0.0, 5.448, 2.919], [0.0, 0.0, 2.919], [1.573, 2.724, 2.919], [3.145, 5.448, 2.919], [-4.719, 2.727, 4.822], [-3.148, 5.451, 4.82], [-1.572, 2.727, 4.822], [0.001, 5.448, 4.822], [0.002, 0.004, 4.823], [1.573, 2.726, 4.818], [3.145, 5.449, 4.823], [-6.289, 3.64, 5.388], [3.141, 3.632, 5.387], [-3.146, 3.636, 5.377], [-1.574, 6.358, 5.374], [-1.572, 0.911, 5.377], [0.005, 3.631, 5.386], [1.572, 6.358, 5.379], [-1.576, 6.358, 7.342], [-1.569, 0.917, 7.348], [-3.15, 3.644, 7.348], [1.571, 6.358, 7.351], [0.014, 3.626, 7.362], [3.13, 3.629, 7.364], [-6.284, 3.654, 7.366], [-7.856, 2.728, 7.98], [-0.005, 5.447, 7.989], [-4.717, 2.724, 7.993], [-3.151, 5.46, 7.998], [3.151, 5.451, 7.986], [-1.577, 2.738, 7.985], [1.572, 2.73, 8.076], [-0.023, 5.423, 9.888], [-7.825, 2.725, 9.875], [3.168, 5.428, 9.881], [-4.731, 2.73, 9.898], [-3.165, 5.476, 9.906], [-1.58, 2.773, 9.883], [1.572, 2.729, 10.047], [1.578, 6.331, 10.385], [-1.549, 0.935, 10.368], [-3.171, 3.653, 10.432], [-1.573, 6.365, 10.433], [-6.28, 3.602, 10.486], [-0.035, 3.641, 10.507], [3.163, 3.665, 10.518], [1.567, 6.017, 12.483], [-1.278, 1.157, 12.448], [-6.13, 3.098, 12.659], [-3.472, 3.903, 12.601], [-1.6, 6.371, 12.68], [-0.53, 3.825, 12.703], [3.513, 3.957, 12.758], [1.518, 2.598, 13.99], [-3.093, 1.75, 14.278], [5.982, 5.651, 14.672], [0.909, 5.144, 14.884], [-5.568, 2.482, 15.326], [-1.36, 3.683, 15.339], [3.636, 4.595, 15.457], [-3.184, 2.09, 17.01], [1.599, 2.955, 16.666], [-1.515, 6.334, 16.621], [-0.602, 1.041, 17.251], [-3.714, 4.707, 17.274], [1.124, 5.63, 17.514], [-5.902, 3.064, 18.023], [-0.946, 3.824, 18.117], [3.759, 4.576, 18.316], [-3.208, 1.674, 19.642], [1.544, 2.769, 19.321], [-1.574, 6.339, 19.326], [-0.543, 0.835, 20.074], [-3.707, 4.459, 20.103], [0.945, 5.328, 20.266]]}}, {"contact_face": "(111)", "contact_strains_percent": [4.0, 4.0], "area_angstrom2": 60.0, "formula": "Al35Ga28In20N63Pd20", "electron_barrier_eV": 2.97, "hole_barrier_eV": 1.21, "interface_energy_J_per_m2": 1.96, "rough_electron_barrier_at_the_opposite_face_eV": 1.39, "k_mesh": [4, 4, 1], "largest_force_eV_per_angstrom": 0.09, "relaxation_settled": true, "thickest_mixed_layer_angstrom": 0.0, "contact_atoms": 40, "contact_atoms_over_3.6_angstrom_from_the_semiconductors": 25, "structure_from_the_learned_potential": {"lattice_angstrom": [[6.291, 5.448, 0.0], [-7.864, 2.724, 0.0], [-1.236, 2.304, 36.022]], "species": ["In", "In", "In", "Pd", "In", "In", "In", "Pd", "Pd", "Pd", "Pd", "Pd", "Al", "Al", "Al", "Al", "Al", "Al", "Al", "N", "N", "N", "N", "N", "N", "N", "Ga", "Ga", "Ga", "Ga", "Ga", "Ga", "Ga", "N", "N", "N", "N", "N", "N", "N", "Al", "Al", "Al", "Al", "Al", "Al", "Al", "N", "N", "N", "N", "N", "N", "N", "Ga", "Ga", "Ga", "Ga", "Ga", "Ga", "Ga", "N", "N", "N", "N", "N", "N", "N", "Al", "Al", "Al", "Al", "Al", "Al", "Al", "N", "N", "N", "N", "N", "N", "N", "Ga", "Ga", "Ga", "Ga", "Ga", "Ga", "Ga", "N", "N", "N", "N", "N", "N", "N", "Al", "Al", "Al", "Al", "Al", "Al", "Al", "N", "N", "N", "N", "N", "N", "N", "Ga", "Ga", "Ga", "Ga", "Ga", "Ga", "Ga", "N", "N", "N", "N", "N", "N", "N", "Al", "Al", "Al", "Al", "Al", "Al", "Al", "N", "N", "N", "N", "N", "N", "N", "In", "In", "In", "Pd", "Pd", "In", "In", "Pd", "Pd", "Pd", "In", "In", "In", "Pd", "Pd", "Pd", "In", "In", "In", "Pd", "Pd", "Pd", "In", "In", "In", "Pd", "Pd", "Pd"], "cartesian_positions_angstrom": [[-2.659, 5.497, -14.807], [0.56, 1.86, -15.362], [2.13, 6.348, -15.244], [-0.331, 7.463, -14.451], [4.63, 5.744, -13.234], [0.33, 4.394, -13.271], [-4.728, 3.689, -13.267], [-2.055, 3.049, -13.023], [3.008, 3.631, -12.626], [1.943, 6.496, -12.547], [0.577, 1.7, -12.667], [-1.728, 6.154, -12.412], [-1.552, 2.719, -10.588], [3.133, 5.406, -10.484], [-3.18, 5.453, -10.482], [1.589, 2.733, -10.516], [-4.679, 2.692, -10.439], [0.004, 0.026, -10.519], [-0.009, 5.468, -10.457], [-6.266, 3.619, -9.945], [-1.58, 6.383, -9.909], [1.569, 6.335, -9.884], [-3.13, 3.637, -9.941], [-1.587, 0.902, -9.949], [0.006, 3.644, -9.944], [3.139, 3.619, -9.848], [-3.132, 3.632, -7.936], [-1.575, 0.91, -7.947], [-0.002, 3.627, -7.942], [1.577, 6.349, -7.878], [-6.289, 3.633, -7.926], [-1.577, 6.362, -7.892], [3.142, 3.626, -7.88], [-0.002, 0.008, -7.295], [-4.713, 2.729, -7.295], [-0.005, 5.441, -7.288], [1.561, 2.719, -7.284], [-1.57, 2.719, -7.298], [3.156, 5.45, -7.276], [-3.141, 5.44, -7.279], [-4.715, 2.727, -5.375], [-3.143, 5.443, -5.367], [-1.57, 2.722, -5.382], [-0.002, 5.444, -5.37], [0.001, 0.005, -5.376], [1.568, 2.722, -5.372], [3.152, 5.449, -5.366], [-6.289, 3.63, -4.821], [3.145, 3.629, -4.822], [-3.143, 3.628, -4.82], [-1.573, 6.358, -4.824], [-1.57, 0.908, -4.818], [-0.002, 3.631, -4.819], [1.572, 6.355, -4.825], [-6.291, 3.632, -2.846], [3.145, 3.632, -2.846], [-3.145, 3.632, -2.846], [-1.573, 6.356, -2.846], [-1.573, 0.908, -2.846], [0.0, 3.632, -2.846], [1.573, 6.356, -2.846], [-4.718, 2.724, -2.178], [-3.145, 5.448, -2.178], [-1.573, 2.724, -2.178], [0.0, 5.448, -2.178], [0.0, 0.0, -2.178], [1.573, 2.724, -2.178], [3.145, 5.448, -2.178], [-4.718, 2.724, -0.286], [-3.145, 5.448, -0.286], [-1.573, 2.724, -0.286], [0.0, 5.448, -0.286], [0.0, 0.0, -0.286], [1.573, 2.724, -0.286], [3.145, 5.448, -0.286], [-6.291, 3.632, 0.286], [3.145, 3.632, 0.286], [-3.145, 3.632, 0.286], [-1.573, 6.356, 0.286], [-1.573, 0.908, 0.286], [0.0, 3.632, 0.286], [1.573, 6.356, 0.286], [-6.291, 3.632, 2.252], [3.145, 3.632, 2.252], [-3.145, 3.632, 2.252], [-1.573, 6.356, 2.252], [-1.573, 0.908, 2.252], [0.0, 3.632, 2.252], [1.573, 6.356, 2.252], [-4.718, 2.724, 2.919], [-3.145, 5.448, 2.919], [-1.573, 2.724, 2.919], [0.0, 5.448, 2.919], [0.0, 0.0, 2.919], [1.573, 2.724, 2.919], [3.145, 5.448, 2.919], [-4.717, 2.724, 4.816], [-3.145, 5.449, 4.819], [-1.573, 2.724, 4.815], [0.002, 5.449, 4.816], [0.001, 0.0, 4.815], [1.574, 2.726, 4.817], [3.146, 5.449, 4.812], [-6.29, 3.632, 5.385], [3.145, 3.637, 5.389], [-3.146, 3.631, 5.386], [-1.571, 6.357, 5.388], [-1.574, 0.906, 5.389], [-0.002, 3.632, 5.385], [1.576, 6.354, 5.392], [-1.575, 0.907, 7.351], [3.138, 3.645, 7.354], [-0.003, 3.635, 7.351], [-1.566, 6.361, 7.353], [1.582, 6.352, 7.358], [-3.149, 3.626, 7.35], [-6.288, 3.631, 7.35], [-3.151, 5.452, 7.986], [1.569, 2.725, 8.002], [-1.574, 2.719, 8.007], [0.007, 5.452, 8.015], [-0.003, 0.007, 8.011], [-4.72, 2.716, 8.011], [3.153, 5.455, 8.055], [-3.163, 5.452, 9.863], [1.544, 2.712, 9.898], [-1.562, 2.729, 9.903], [0.013, 5.434, 9.916], [0.017, 0.015, 9.908], [-4.73, 2.722, 9.914], [3.167, 5.457, 9.969], [-3.147, 3.634, 10.408], [-1.586, 6.356, 10.408], [-0.012, 3.631, 10.45], [3.13, 3.628, 10.466], [-6.28, 3.632, 10.454], [1.583, 6.357, 10.524], [-1.544, 0.918, 10.54], [-3.163, 3.756, 12.565], [-1.601, 6.291, 12.55], [2.74, 3.308, 12.588], [-0.148, 3.877, 12.616], [-6.092, 3.469, 12.632], [-1.029, 1.248, 12.69], [1.506, 6.397, 12.744], [-2.952, 2.002, 14.516], [-1.384, 7.83, 14.613], [1.628, 4.465, 14.646], [4.033, 5.082, 15.6], [-1.08, 4.352, 15.124], [-5.306, 3.607, 15.236], [-3.318, 5.206, 16.609], [-0.197, 1.916, 16.178], [1.357, 6.434, 16.536], [-2.772, 2.493, 17.27], [-1.235, 7.046, 17.222], [1.908, 3.445, 17.184], [3.996, 4.983, 18.514], [-0.652, 4.368, 17.864], [-5.416, 3.482, 18.006], [-3.31, 5.073, 19.335], [-0.202, 1.462, 18.886], [1.415, 6.007, 19.22], [-2.74, 2.241, 20.045], [-1.24, 6.902, 20.007], [1.933, 3.19, 19.947]]}, "structure_relaxed_in_r2scan": {"lattice_angstrom": [[6.291, 5.448, 0.0], [-7.864, 2.724, 0.0], [-1.275, 2.421, 36.033]], "species": ["In", "In", "In", "Pd", "In", "In", "In", "Pd", "Pd", "Pd", "Pd", "Pd", "Al", "Al", "Al", "Al", "Al", "Al", "Al", "N", "N", "N", "N", "N", "N", "N", "Ga", "Ga", "Ga", "Ga", "Ga", "Ga", "Ga", "N", "N", "N", "N", "N", "N", "N", "Al", "Al", "Al", "Al", "Al", "Al", "Al", "N", "N", "N", "N", "N", "N", "N", "Ga", "Ga", "Ga", "Ga", "Ga", "Ga", "Ga", "N", "N", "N", "N", "N", "N", "N", "Al", "Al", "Al", "Al", "Al", "Al", "Al", "N", "N", "N", "N", "N", "N", "N", "Ga", "Ga", "Ga", "Ga", "Ga", "Ga", "Ga", "N", "N", "N", "N", "N", "N", "N", "Al", "Al", "Al", "Al", "Al", "Al", "Al", "N", "N", "N", "N", "N", "N", "N", "Ga", "Ga", "Ga", "Ga", "Ga", "Ga", "Ga", "N", "N", "N", "N", "N", "N", "N", "Al", "Al", "Al", "Al", "Al", "Al", "Al", "N", "N", "N", "N", "N", "N", "N", "In", "In", "In", "Pd", "Pd", "In", "In", "Pd", "Pd", "Pd", "In", "In", "In", "Pd", "Pd", "Pd", "In", "In", "In", "Pd", "Pd", "Pd", "In", "In", "In", "Pd", "Pd", "Pd"], "cartesian_positions_angstrom": [[-2.714, 5.444, -14.742], [0.544, 1.819, -15.388], [2.102, 6.284, -15.292], [-0.355, 7.435, -14.501], [4.623, 5.747, -13.257], [0.323, 4.414, -13.265], [-4.782, 3.628, -13.261], [-2.051, 3.079, -13.025], [3.005, 3.585, -12.673], [2.006, 6.477, -12.607], [0.555, 1.713, -12.692], [-1.746, 6.193, -12.418], [-1.552, 2.727, -10.603], [3.13, 5.422, -10.504], [-3.178, 5.456, -10.492], [1.589, 2.723, -10.538], [-4.684, 2.694, -10.478], [0.006, 0.034, -10.527], [0.005, 5.457, -10.468], [-6.266, 3.618, -9.916], [-1.572, 6.38, -9.902], [1.568, 6.343, -9.862], [-3.133, 3.64, -9.929], [-1.584, 0.909, -9.937], [0.008, 3.637, -9.924], [3.14, 3.629, -9.853], [-3.136, 3.634, -7.954], [-1.576, 0.912, -7.963], [0.0, 3.628, -7.956], [1.575, 6.355, -7.899], [-6.287, 3.633, -7.943], [-1.574, 6.364, -7.916], [3.14, 3.631, -7.905], [-0.002, 0.009, -7.284], [-4.711, 2.732, -7.278], [-0.005, 5.444, -7.276], [1.564, 2.72, -7.274], [-1.571, 2.723, -7.29], [3.154, 5.452, -7.267], [-3.141, 5.445, -7.276], [-4.716, 2.729, -5.379], [-3.144, 5.446, -5.377], [-1.572, 2.724, -5.388], [-0.002, 5.446, -5.376], [-0.001, 0.005, -5.382], [1.568, 2.723, -5.378], [3.15, 5.451, -5.374], [-6.29, 3.632, -4.812], [3.145, 3.631, -4.813], [-3.142, 3.632, -4.812], [-1.573, 6.359, -4.814], [-1.57, 0.911, -4.81], [-0.002, 3.632, -4.811], [1.573, 6.357, -4.814], [-6.291, 3.632, -2.846], [3.145, 3.632, -2.846], [-3.145, 3.632, -2.846], [-1.573, 6.356, -2.846], [-1.573, 0.908, -2.846], [0.0, 3.632, -2.846], [1.573, 6.356, -2.846], [-4.718, 2.724, -2.178], [-3.145, 5.448, -2.178], [-1.573, 2.724, -2.178], [0.0, 5.448, -2.178], [0.0, 0.0, -2.178], [1.573, 2.724, -2.178], [3.145, 5.448, -2.178], [-4.718, 2.724, -0.286], [-3.145, 5.448, -0.286], [-1.573, 2.724, -0.286], [0.0, 5.448, -0.286], [0.0, 0.0, -0.286], [1.573, 2.724, -0.286], [3.145, 5.448, -0.286], [-6.291, 3.632, 0.286], [3.145, 3.632, 0.286], [-3.145, 3.632, 0.286], [-1.573, 6.356, 0.286], [-1.573, 0.908, 0.286], [0.0, 3.632, 0.286], [1.573, 6.356, 0.286], [-6.291, 3.632, 2.252], [3.145, 3.632, 2.252], [-3.145, 3.632, 2.252], [-1.573, 6.356, 2.252], [-1.573, 0.908, 2.252], [0.0, 3.632, 2.252], [1.573, 6.356, 2.252], [-4.718, 2.724, 2.919], [-3.145, 5.448, 2.919], [-1.573, 2.724, 2.919], [0.0, 5.448, 2.919], [0.0, 0.0, 2.919], [1.573, 2.724, 2.919], [3.145, 5.448, 2.919], [-4.716, 2.722, 4.821], [-3.143, 5.448, 4.824], [-1.571, 2.723, 4.82], [0.004, 5.446, 4.82], [0.003, -0.001, 4.82], [1.574, 2.724, 4.82], [3.148, 5.447, 4.816], [-6.288, 3.631, 5.378], [3.146, 3.635, 5.382], [-3.144, 3.63, 5.378], [-1.567, 6.356, 5.379], [-1.572, 0.905, 5.379], [0.002, 3.631, 5.379], [1.578, 6.352, 5.383], [-1.569, 0.902, 7.35], [3.142, 3.641, 7.354], [0.005, 3.63, 7.352], [-1.56, 6.357, 7.352], [1.586, 6.348, 7.356], [-3.143, 3.621, 7.35], [-6.285, 3.629, 7.35], [-3.145, 5.448, 7.969], [1.577, 2.72, 7.996], [-1.566, 2.715, 7.991], [0.012, 5.447, 8.004], [0.004, 0.001, 7.998], [-4.716, 2.712, 7.994], [3.158, 5.45, 8.04], [-3.154, 5.444, 9.853], [1.552, 2.705, 9.908], [-1.548, 2.72, 9.896], [0.017, 5.423, 9.915], [0.027, 0.007, 9.906], [-4.727, 2.716, 9.903], [3.173, 5.449, 9.961], [-3.138, 3.621, 10.374], [-1.577, 6.35, 10.396], [-0.001, 3.626, 10.441], [3.14, 3.62, 10.453], [-6.273, 3.621, 10.442], [1.588, 6.35, 10.504], [-1.534, 0.91, 10.521], [-3.138, 3.731, 12.528], [-1.661, 6.265, 12.551], [2.83, 3.304, 12.604], [-0.186, 3.884, 12.641], [-6.058, 3.467, 12.657], [-1.009, 1.228, 12.689], [1.527, 6.37, 12.72], [-2.946, 2.038, 14.511], [-1.41, 7.793, 14.624], [1.681, 4.489, 14.635], [4.033, 5.178, 15.698], [-1.046, 4.316, 15.142], [-5.318, 3.6, 15.226], [-3.315, 5.272, 16.578], [-0.178, 1.861, 16.216], [1.363, 6.419, 16.534], [-2.819, 2.581, 17.225], [-1.245, 7.009, 17.225], [1.921, 3.449, 17.157], [3.97, 4.976, 18.653], [-0.635, 4.292, 17.869], [-5.515, 3.484, 17.962], [-3.361, 5.077, 19.322], [-0.275, 1.46, 18.884], [1.384, 6.041, 19.194], [-2.822, 2.306, 20.006], [-1.258, 6.935, 20.005], [1.856, 3.25, 19.909]]}}], "notes_on_the_results": {"notes": ["the search could add or remove atoms at the chemical potentials given, as if from a reservoir, and the interface energy includes what that gained; had the two crystals been their only source, with pure elements left over or the alloy's proportions shifted, the same cells would give 1.98 J/m², or less if those elements reacted in turn"]}, "run_times": ["structure search with the learned potential PET-MAD, 3 runs (166 to 173 atoms): 695 to 906 s each on 16 vCPUs (AMD EPYC, Intel Xeon).", "r²SCAN relaxation in our DFT code, 3 runs (166 to 173 atoms): 421 to 895 s each on 16 vCPUs (Intel Xeon).", "r²SCAN single point in our DFT code (173 atoms): 1,361 s on 16 vCPUs (Intel Xeon).", "r²SCAN single point in our DFT code, 2 runs (166 to 167 atoms): 167 to 558 s each on 16 vCPUs (AMD EPYC, Intel Xeon)."]}